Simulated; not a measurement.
{"material": "amorphous Si₅₀Ti₂₅Zr₂₅ oxide", "nominal_atomic_percent": {"O": 66.67, "Si": 16.67, "Ti": 8.33, "Zr": 8.33}, "how_its_cells_were_made": "The learned potential PET-MAD-S 1.6 cooled 6 melts of about 100 atoms (starting temperature 3600 to 4300 K) at 79 to 95 K/ps, with its pressure corrected to DFT's, to 45% of their starting temperature, and then to 300 K in a few ps. VASP, in r²SCAN+rVV10 without spin, then relaxed each glass's atoms and volume at 0 K. Springs kept the hot anions from pairing. So fast a quench leaves more disorder than a real glass has, and the composition may really crystallise or unmix.", "cell": "Number 3 of 6. One cell's values scatter about the glass's.", "atoms_in_the_cell": {"O": 68, "Si": 17, "Ti": 9, "Zr": 8}, "structure": {"method": "A learned potential's quench, last relaxed in r²SCAN+rVV10 by our DFT code.", "cubic_cell_side_angstrom": 10.916, "positions_angstrom": {"O": [[1.81, 7.09, 3.76], [10.74, 0.83, 2.92], [8.63, 10.73, 1.68], [0.45, 4.94, 3.94], [3.51, 1.95, 7.53], [3.97, 3.77, 1.62], [5.44, 7.53, 7.12], [4.37, 9.2, 4.77], [6.76, 9.78, 8.32], [4.61, 4.08, 10.13], [7.87, 3.59, 7.53], [5.71, 6.14, 0.89], [6.34, 4.36, 3.27], [0.04, 10.39, 0.61], [0.39, 1.77, 8.25], [3.97, 7.39, 2.19], [10.19, 1.64, 0.27], [8.87, 0.61, 7.49], [9.04, 5.56, 1.18], [6.79, 5.35, 6.01], [6.35, 1.71, 3.27], [7.74, 8.03, 0.76], [1.72, 8.53, 1.54], [4.43, 10.43, 7.33], [8.48, 0.46, 4.25], [10.39, 7.75, 0.64], [5.41, 3.11, 6.4], [2.93, 0.77, 5.12], [2.23, 3.29, 5.62], [6.65, 5.46, 8.75], [8.75, 6.74, 9.77], [3.2, 4.92, 3.73], [4.16, 5.43, 6.35], [6.45, 0.64, 5.84], [9.1, 9.79, 10.01], [2.56, 4.0, 8.33], [1.23, 9.3, 5.04], [0.52, 3.57, 1.49], [9.79, 5.55, 7.5], [8.0, 0.99, 10.49], [6.16, 1.63, 8.56], [2.04, 5.8, 1.4], [2.66, 0.3, 1.29], [8.5, 8.27, 7.65], [10.42, 7.29, 4.97], [9.92, 9.33, 3.49], [1.22, 5.93, 6.31], [1.13, 10.29, 7.56], [2.02, 2.88, 10.51], [2.76, 0.44, 9.59], [7.02, 8.94, 5.35], [3.74, 6.48, 9.68], [6.06, 7.83, 9.84], [2.84, 8.5, 7.72], [0.26, 7.83, 7.77], [4.65, 1.49, 0.13], [9.81, 9.79, 6.05], [1.36, 8.83, 9.92], [5.49, 6.91, 4.51], [4.51, 9.71, 10.77], [7.7, 2.85, 5.14], [8.51, 2.96, 2.41], [6.41, 3.15, 0.94], [1.84, 2.38, 3.29], [6.16, 8.89, 2.83], [8.88, 3.76, 9.82], [0.4, 1.39, 5.5], [0.93, 5.74, 9.14]], "Si": [[2.34, 7.23, 2.23], [4.86, 3.04, 0.47], [8.97, 7.0, 0.48], [0.77, 6.3, 4.78], [0.34, 6.21, 7.68], [9.44, 10.82, 3.07], [1.82, 1.91, 4.86], [5.48, 6.31, 6.07], [1.36, 8.86, 8.32], [6.9, 3.05, 2.51], [0.6, 8.88, 0.43], [7.22, 1.38, 4.61], [9.3, 0.14, 0.22], [3.65, 0.21, 0.02], [5.78, 8.56, 4.36], [10.58, 8.91, 4.9], [6.92, 3.76, 6.22]], "Ti": [[3.5, 3.78, 6.78], [5.42, 5.84, 9.99], [5.19, 1.22, 7.16], [2.11, 2.05, 8.88], [1.74, 4.28, 2.87], [7.89, 8.6, 9.34], [7.95, 9.71, 6.72], [10.71, 0.56, 6.98], [8.46, 5.14, 8.67]], "Zr": [[5.67, 8.26, 1.04], [2.41, 4.95, 10.17], [9.54, 3.63, 0.9], [0.99, 1.4, 1.45], [4.78, 5.39, 2.7], [2.92, 9.86, 5.87], [4.79, 8.8, 8.5], [8.09, 1.92, 8.83]]}}, "density": {"method": "The volume that VASP's r²SCAN+rVV10 gave after the learned potential's quench.", "known_error": "It was 4% from the measured density (root mean square) in 45 oxide glasses and dense films.", "g_per_cm3": 3.48}, "thermal_conductivity": {"method": "Calculated by the harmonic theory of Allen and Feldman, in r²SCAN+rVV10 without spin, by our plane-wave PAW DFT code. That relaxed the cell's atoms again at its volume, to 0.003 eV/Å, and found its force constants by perturbation theory, at 500 eV and Γ. They were interpolated to 4×4×4 wavevectors, with the long-ranged forces of the Born charges. A mode's diffusivity sums its couplings to the others by the heat flux, and we gave that sum's delta function a Gaussian's standard deviation of 1.3 meV, which is four spacings of the lower half of the modes. The modes have Bose–Einstein statistics, and the structure is frozen at every temperature. Anharmonicity, the long free paths of sound waves, any electrons' heat and a film's interfaces are left out.", "known_error": "It usually reads low, and it failed its check on films. For about 55 bulk oxide glasses at room temperature, it gave a median 0.8 of the measured value, and 0.65 to 1.1 for eight in ten. About a quarter of those were measured as diffusivities, which we multiplied by our own heat capacities. For 19 oxide and nitride films the median was 0.8 too, but that range was 0.5 to 1.6, and it predicted the changes between one laboratory's films no better than assuming none. In–Zn and In–Ga–Zn oxides read 0.45 to 0.75, and no oxide of Hf or Zr could be checked. Other temperatures are nearly unchecked, and the cold values can be much lower still, as Si₃N₄'s was at 100 K.", "at_300_k_w_per_m_k": 0.859, "along_x_y_and_z_at_300_k_w_per_m_k": [0.776, 0.893, 0.908], "by_temperature_w_per_m_k": {"100 K": 0.418, "150 K": 0.585, "200 K": 0.705, "250 K": 0.793, "300 K": 0.859, "400 K": 0.949, "500 K": 1.0, "600 K": 1.04}}, "dielectric_response": {"method": "Perturbation theory in r²SCAN+rVV10 by our DFT code, on a shifted 2×2×2 mesh, with the ions' part from the harmonic modes at Γ. One soft mode can dominate that part in a cell.", "known_error": "These weren't themselves checked against measurements. In 356 oxide cells both constants were a median 2% above those of a method in VASP, whose static constant erred by about 25% against measured oxides. That one was 1.6 to 1.8 times too high for five of nine films with much La or Zr, and only 0.4 to 0.6 of the four highest measured constants, those of Nb₂O₅, SrTa₂O₆, LaLuO₃ and a bismuth borate.", "electronic_dielectric_constant": 3.42, "static_dielectric_constant": 10.5, "mean_born_charges_e": {"O": -2.06, "Si": 3.68, "Ti": 4.35, "Zr": 4.79}}, "run_times": ["r²SCAN+rVV10 relaxation, perturbation theory with a field and Allen–Feldman sums in our DFT code (102 atoms): 479 s on 16 vCPUs (AMD EPYC)."]}